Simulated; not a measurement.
{"formula": "Er7FeI12", "space_group": "R-3", "property": "band gap", "method": {"name": "HSE06, without phonons or spin–orbit coupling", "program": "our DFT code", "known_error": "In our tests on 44 magnetic insulators of 3d metals, HSE06 missed the measured gap, mostly an edge of absorption, by 0.7 eV on average, and was usually too wide."}, "notes": ["The least direct gap is taken within one spin.", "Spin–orbit coupling, which is left out, may narrow this gap.", "In our tests on 207 iodides, it took 0.2 eV off the gap in the median, and up to 0.5.", "HSE06's band edges were sought on its k-mesh, at points where the ground state's bands lie at or near their edges, and where its own levels pointed to a narrower gap. So a place that symmetry doesn't fix is usually taken from those bands, and is only rough.", "Real 4f levels can lie within the gap, and absorb light below it.", "HSE06 can hold up moments and open a false gap in a compound that is really a metal, as many with one d electron or a mixed valence are.", "HSE06 with spin–orbit coupling isn't set up here for magnets.", "Coordinates of k are in the reciprocal axes of the conventional cell.", "The remaining notes are on the crystal's structure and ground state.", "Er is calculated as trivalent, with its 4f electrons held in the core, so their moment and levels are left out. Its PAW file is pslibrary's, regenerated with an added f projector that was set by agreement with VASP.", "r²SCAN+rVV10 can choose the wrong magnetic order, or give one to a crystal that really has none."], "caution": "Some of these results are doubtful; see the notes after them.", "structure": {"cell": {"a": 15.222, "c": 10.556}, "sites": [["Er", "3a", 0, 0, 0], ["Er", "18f", 0.0431, 0.1555, 0.3653], ["Fe", "3b", 0, 0, 0.5], ["I", "18f", 0.0166, 0.5868, 0.1607], ["I", "18f", 0.0507, 0.1805, 0.8378]], "relaxed_in": "r²SCAN+rVV10", "starting_structure": "a calculated one from the Materials Project"}, "values": {"band_gap_eV": 0.52, "gap_type": "indirect", "valence_top_at": "near k = (0.25, 0.18, 0.02)", "conduction_bottom_at": "near k = (0.12, −0.11, 0.34)", "least_direct_gap_eV": 0.58, "least_direct_gap_at": "near k = (0.17, 0.17, 0)", "band_gap_with_spin_orbit_eV": null, "sizes_of_the_largest_moments_within_atomic_spheres_μB": {"Fe": 1.32, "Er": 0.11}}, "ground_state": {"method": "r²SCAN+rVV10", "program": "our DFT code", "energy_above_hull_meV_per_atom": 0, "band_gap_eV": 0.17, "magnetic_order_without_4f_moments": "ferrimagnetic", "kind_of_order_is_decided_in_this_method": false}, "notes_on_the_results": {"notes": ["At their nearest, the two edges' k-points lie 0.25 Å⁻¹ apart.", "Both edges belong to the minority spin.", "The moments change markedly in HSE06: one on Fe is 1.32 μB, against 0.47 μB in r²SCAN+rVV10.", "The remaining notes are on the crystal's structure and ground state.", "The magnetic order is undecided, since the lowest states are too close to rank with confidence.", "The gap depends on the order: in r²SCAN+rVV10 and on the same k-points, another state, with opposed spins and no net moment, has a gap that is 0.07 eV wider.", "A distortion to a lower symmetry strains the crystal by up to 0.3% and shifts atoms by up to 0.06 Å, which is averaged out in the structure that is given."]}, "run_times": {"this_property": ["Our DFT code, HSE06 single point with band energies, 2 runs (20 atoms, 18 k-points, spin-polarised): 42 min (bands at 10 k-points) and 54 min (bands at 16 k-points) on 32 vCPUs (AMD EPYC).", "Our DFT code, PBEsol+U single point, 5 runs (20 atoms, 8 k-points, spin-polarised): 69 s to 2.5 min each on 4 vCPUs (AMD EPYC), summing to 8.6 min.", "Our DFT code, PBEsol+U single point (20 atoms, 8 k-points, spin-polarised): 2.1 min on 16 vCPUs (AMD EPYC).", "Our DFT code, PBEsol+U search for the lowest filling of the orbitals (20 atoms, 8 k-points, spin-polarised, light settings): 4.9 min on 4 vCPUs (AMD EPYC).", "Our DFT code, HSE06 single point (20 atoms, 18 k-points, spin-polarised): 24 min on 32 vCPUs (AMD EPYC).", "Together these used 66 vCPU-hours."]}}